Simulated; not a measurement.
{"property": "capture of carriers at a defect's level", "host": "Hf₀.₅Zr₀.₅O₂ in hafnia's polar orthorhombic form, with Hf and Zr in alternate (001) planes", "formula": "HfZrO4", "space_group": "Pc", "defect": "Sr on a site of Hf next to an interstitial H", "symbol": "Sr_Hf–H_i", "level": "(+1/0)", "series": ["Capture at the levels of Sr_Hf–H_i in Hf₀.₅Zr₀.₅O₂ in hafnia's polar orthorhombic form, with Hf and Zr in alternate (001) planes", "Capture at the (+1/0) level of Sr_Hf in Hf₀.₅Zr₀.₅O₂ in hafnia's polar orthorhombic form, with Hf and Zr in alternate (001) planes, alone and with a neighbouring defect", "Capture at the (+1/0) level of H_i in Hf₀.₅Zr₀.₅O₂ in hafnia's polar orthorhombic form, with Hf and Zr in alternate (001) planes, alone and with a neighbouring defect"], "method": "Every value is calculated by DFT, and not measured, in our plane-wave PAW DFT code. Each is under its method's name: the screened hybrid HSE06; DD-r²SCAN, which is r²SCAN with a share of 1/ε∞ = 0.205 of unscreened exact exchange; the middle-range hybrid HISS; or plain r²SCAN, whose gap is too narrow. The cell has 144 sites, on r²SCAN's lattice, with one mean-value k-point and smooth cutoffs centred on 510 eV (HSE06 and HISS) and 540 eV (DD-r²SCAN and r²SCAN). Each charge's start came from a search of many sites, shapes and spins in r²SCAN and HSE06, on an earlier build. HSE06 relaxed those starts. To find two states that a downhill path joins, one charge's structure is then given the other charge and relaxed. Each method relaxed both states at those spins, and followed each along the line through the minima, with closed shells kept unpolarised. Lower electronic states were searched for at both minima's structures, and not at the other points. The points take a looser SCF tolerance than the default, which moved a test's energy by under 0.2 meV. Where the carrier leaves its orbital on the defect, the difference of the two curves is extended as a straight line. Levels have Kumagai and Oba's correction (Phys. Rev. B 89, 195205), and count from that method's own band edges. The ions beyond the cell are added, as a second vibration that a point charge displaces, to the relaxation energies, Huang–Rhys factors, light, barriers and cross-sections. Cross-sections follow Alkauskas, Yan and Van de Walle (Phys. Rev. B 90, 075202), on each method's anharmonic curves. All take HSE06's electron–phonon coupling with the bands within 26 meV of the edge, uncorrected for the cell's charge, and a point charge's Sommerfeld factor at HSE06's harmonic mean mass. That analysis is by our own code. There is no spin–orbit coupling, dispersion term, vibrational entropy or narrowing of the gap by vibrations.", "lab_check": {"result": "This kind missed most of the marks that were set before it was compared with measurements. Only its levels passed. The figures are HSE06's, mostly for Si, Ge and GaN, and no gate oxide or silicon nitride was checked.", "levels": "Passed in HSE06 and DD-r²SCAN, and missed in the other two. 55 of 57 were found, and missed by 0.13 eV on average (10% of the gap), and by up to 0.67. DD-r²SCAN's missed by 0.13, HISS's by 0.18 and r²SCAN's by 0.28. Differences within a host missed by 0.14 eV, which is 90% of their mean size, though those over 0.2 eV had the right sign in 93% of pairs. The only three in oxides (Ga₂O₃ and ZnO) were all about 0.4 eV too shallow (34 to 71% of their depth). HSE06's gaps of GaN and AlN are 8% too narrow, and the other hybrids' 5 to 16% too wide. Oxides' gaps may be further off.", "relaxation_energies": "Missed. 20 were too large by 0.17 eV on average (53% of the measured mean), as an offset and not a factor, and the other hybrids' were larger still. In GaN about 0.07 eV of that comes from how the measured ones are defined. Changes within a host were good to 28%, and those over 0.1 eV had the right sign in 96% of pairs. Ten phonon energies were 37% too low, largely as they leave out the ions beyond the cell.", "light": "Missed. All 16 energies were too low, by 0.45 eV on average (17%; DD-r²SCAN's missed by 12% and HISS's by 11%) and by up to 1.3 in ZnO, though changes over 0.2 eV within a host all had the right sign. Ten widths in GaN were within 11% on average, but their order was unreliable.", "cross_sections": "Missed badly. 30 of 44 got a value. The 16 that release under three times their relaxation energy were off by a median factor of 10, and by up to 10⁵. The other 14 were off by a median factor of about 6,000, and by up to 10¹⁰ or more, nearly all too low, as were all 7 at attractive centres.", "barriers": "Missed. The cross-sections' own had a value for only 11, which missed by 0.02 eV on average, or as much as their size. Of the 16 classical barriers on the curves, 8 were under 0.1 eV, and the rest were 0.12 to 2.3 eV. So a high barrier or a small cross-section here doesn't show that the real capture is slow."}, "known_error": "A random sample, of 69 levels of 25 defects, was repeated in HSE06 in a cell about twice as large, at one k-point. In gaps over 2 eV the levels moved by 0.3% of the gap on average, the relaxation energies by 1.5% of their mean and the barriers by 5% of theirs. In narrower gaps those were 1.3%, 7% and 27%, the last mostly in a few cases. Cross-sections typically moved under twofold, but at worst by over 10⁵ (in Ge). By the later, fuller set of those repeats, about one in nine distances between the minima, and one in seven Huang–Rhys factors, moved by 10% or more. Searching 26 crossings in all coordinates changed their barriers by about 20% of their mean, and lowered 5 by over 0.1 eV. In a small cell, VASP's HSE06 repeated 172 sums of the two relaxation energies to 0.3% of their mean in the wider gaps, and to 0.5% in the narrower. In one more it ended in another electronic state, and was 55% higher. A barrier that rests on an extended curve is rough. Searching 61 defects again, with three times the random moves, found a lower state at 7 of their 183 stable charges (4%).", "definitions": "Q is the mass-weighted distance along the straight line from the higher charge's minimum (x = 0) to the lower's (x = 1). A charge's relaxation energy is its energy at the other's structure above its own minimum. Its phonon energy is from the cell's curvature along Q about that minimum, and its Huang–Rhys factor counts the phonons in its relaxation. A barrier on the curves is the least classical energy at which the two states meet, with the carrier at its band's edge. Tunnelling or a crossing off the line can make a real activation energy far lower, and a repulsive centre's field adds to it. Marcus's is (released − λ)²/4λ, for the mean relaxation energy λ, where the two are within twofold. A capture is inverted if it releases more than the final charge's relaxation energy. Light's energies are vertical ones, between the level and that band's edge. They're given where they lie in the gap and both charges keep the carrier on the defect, and don't show that it glows. A width is at half height, for a Gaussian. It takes one vibration along the line for all those in the cell, and so is narrower than they would give wherever soft and stiff ones both take part. A cross-section is for direct capture by many phonons alone, into one final structure, and is the coefficient over √(3kT/m), with the density-of-states mass. It leaves out capture through excited or hydrogen-like states, other vibrations, Auger capture and light, so a real one can be far larger. The carrier is taken to be in its band, though many oxides trap holes by themselves. A host's atom between the sites, with an empty site beside it, has sometimes just swung aside by about 1 Å, with its bonds whole. A small v is a vacancy.", "notes_with_values_in_HSE06_unless_they_name_another_method": ["In this host HSE06 traps a hole with no defect, about 0.35 eV from its band's edge. So a defect binds one only by as much as its level is deeper than that.", "Some of these results are doubtful; see the notes after them."], "band_gap_eV": {"HSE06": 5.62, "DD-r²SCAN": 6.33, "HISS": 6.49, "r²SCAN": 4.47}, "level_above_valence_band_eV": {"HSE06": 1.32, "DD-r²SCAN": 1.49, "HISS": 1.88, "r²SCAN": 0.3}, "distance_between_the_minima_u½Å": {"HSE06": 7.0, "DD-r²SCAN": 6.88, "HISS": 7.07, "r²SCAN": 7.01}, "longest_move_of_an_atom_Å": {"HSE06": 0.49, "DD-r²SCAN": 0.47, "HISS": 0.53, "r²SCAN": 0.44}, "part_of_each_relaxation_energy_from_ions_beyond_the_cell_eV": 0.29, "states": [{"charge": 1, "net_spin_μB": 0, "structure_in_HSE06": "One Sr lies 0.30 Å from a 7-fold site of Hf, with 8 O at 2.33 to 3.00 Å and 1 H at 2.42 Å. One H lies between the sites, with 1 O at 0.97 Å. Those two atoms are 2.42 Å apart. Of the host's other atoms, these have drawn together: O–O from 2.54 to 1.45 Å and Hf–O from 3.28 to 2.30 Å.", "relaxation_energy_eV": {"HSE06": 2.31, "DD-r²SCAN": 2.37, "HISS": 3.04, "r²SCAN": 1.16}, "phonon_energy_meV": {"HSE06": 33, "DD-r²SCAN": 34, "HISS": 35, "r²SCAN": 31}, "Huang_Rhys_factor": {"HSE06": 65.0, "DD-r²SCAN": 65.0, "HISS": 81.0, "r²SCAN": 32.0}}, {"charge": 0, "net_spin_μB": 1, "structure_in_HSE06": "One Sr lies on a 7-fold site of Hf, with 7 O at 2.33 to 2.49 Å and 1 H at 2.40 Å. One H lies between the sites, with 1 O at 0.97 Å. Those two atoms are 2.40 Å apart.", "relaxation_is_a_rough_one_from_an_extended_curve_in": "HSE06, DD-r²SCAN, HISS and r²SCAN", "relaxation_energy_eV": {"HSE06": 4.35, "DD-r²SCAN": 4.38, "HISS": 4.82, "r²SCAN": 3.92}, "phonon_energy_meV": {"HSE06": 24, "DD-r²SCAN": 24, "HISS": 24, "r²SCAN": 22}, "Huang_Rhys_factor": {"HSE06": 170.0, "DD-r²SCAN": 170.0, "HISS": 190.0, "r²SCAN": 170.0}}], "electron_capture": {"reaction": "Sr_Hf–H_i(+1) + e⁻ → Sr_Hf–H_i(0)", "centre": "attractive", "energy_released_eV": {"HSE06": 4.3, "DD-r²SCAN": 4.84, "HISS": 4.62, "r²SCAN": 4.17}, "barrier_rests_on_an_extended_curve_in": "HSE06, DD-r²SCAN, HISS and r²SCAN", "barrier_on_the_curves_eV": {"HSE06": 0.0, "DD-r²SCAN": "0.0 to 0.2, by where the extension begins", "HISS": 0.0, "r²SCAN": "0.0 to 0.4, by where the extension begins"}, "Marcus's_barrier_eV": {"HSE06": 0.07, "DD-r²SCAN": 0.16, "HISS": 0.03}, "no_cross_section": "No usable electron–phonon coupling was obtained."}, "hole_capture": {"reaction": "Sr_Hf–H_i(0) + h⁺ → Sr_Hf–H_i(+1)", "centre": "neutral", "energy_released_eV": {"HSE06": 1.32, "DD-r²SCAN": 1.49, "HISS": 1.88, "r²SCAN": 0.3}, "Marcus's_barrier_eV": {"HSE06": 0.3, "DD-r²SCAN": 0.26, "HISS": 0.27}, "no_cross_section": "No usable electron–phonon coupling was obtained."}, "agreement_between_methods": {"the_level_lies": {"in the gap's lower half": "HSE06, DD-r²SCAN, HISS and r²SCAN"}, "the_lower_barrier_on_the_curves_is": {"the electron's": "HSE06 and HISS"}, "the_electron's_capture_is": {"not inverted": "HSE06 and HISS", "inverted": "DD-r²SCAN and r²SCAN"}, "the_hole's_capture_is": {"not inverted": "HSE06, DD-r²SCAN, HISS and r²SCAN"}, "range_of_λ_among_the_hybrids_as_percent_of_its_mean": 17}, "atoms_in_HSE06": {"orbital_that_takes_the_carrier": "By Löwdin's projections at x = 0.4 and one k-point, which can make like atoms differ, it has 44% on O10 (mostly p) and 41% on O11 (mostly p), and 8% on the half of the atoms that is furthest from the defect.", "bonds_and_near_distances_that_change_most_Å_from_+1_to_0": ["Hf1–O12 2.303 → 3.088", "O10–O11 1.450 → 2.072", "Hf1–O11 2.619 → 2.210", "O10–Sr1 2.645 → 2.330", "O3–Sr1 3.002 → 3.194", "Zr3–O11 2.370 → 2.183"], "columns": "atom | place at x = 0, in Å from the defect's middle | move to x = 1, in Å | moments at x = 0 and 1, in μB | Bader charges likewise", "nearest_atoms": ["H1 | -0.05 0.11 1.21 | -0.04 -0.04 -0.01 | 0.00 0.00 | 0.57 0.57", "Sr1 | 0.05 -0.11 -1.21 | 0.08 -0.13 0.03 | 0.00 0.04 | 1.62 1.60", "O1 | 0.70 0.70 1.05 | -0.04 -0.04 0.02 | 0.00 0.00 | -1.31 -1.31", "O2 | -1.27 -1.36 0.30 | -0.01 0.00 0.03 | 0.00 0.00 | -1.38 -1.38", "O3 | -1.76 1.29 0.75 | -0.10 0.08 -0.01 | 0.00 0.00 | -1.38 -1.39", "O4 | 2.04 0.84 -1.96 | 0.04 -0.02 0.00 | 0.00 0.00 | -1.37 -1.36", "O5 | -1.51 -1.43 -2.45 | -0.01 -0.01 0.02 | 0.00 0.00 | -1.38 -1.38", "O6 | 1.38 -1.77 -2.41 | 0.03 -0.05 -0.02 | 0.00 0.00 | -1.38 -1.39", "O7 | -1.36 -1.27 2.79 | -0.01 0.00 0.01 | 0.00 0.00 | -1.39 -1.39", "Zr1 | -0.20 2.57 1.55 | -0.02 -0.03 -0.01 | 0.00 0.00 | 2.73 2.73", "O8 | 1.49 -1.67 0.28 | 0.02 -0.03 0.01 | 0.00 0.01 | -1.37 -1.37", "O9 | -0.69 1.41 3.33 | -0.01 0.00 0.00 | 0.00 0.00 | -1.38 -1.38", "O10 | -1.02 2.21 -1.88 | 0.30 -0.37 0.07 | 0.00 0.56 | -0.75 -1.00", "Zr2 | 2.56 -0.36 1.51 | 0.00 -0.01 0.01 | 0.00 0.00 | 2.74 2.73", "Hf1 | -2.83 2.19 -0.73 | 0.27 0.21 -0.26 | 0.00 0.00 | 2.76 2.77", "O11 | -1.25 3.59 -2.27 | -0.13 0.15 -0.02 | 0.00 0.34 | -0.76 -1.18", "O12 | -4.31 0.92 0.50 | -0.20 -0.20 0.21 | 0.00 0.00 | -1.41 -1.38", "Zr3 | -2.82 4.77 -3.59 | 0.03 0.00 -0.01 | 0.00 0.02 | 2.73 2.73"]}, "curves_in_HSE06": {"columns": "x | Q in u½Å | the cell's energy in eV above its own minimum, of Sr_Hf–H_i(+1) | of Sr_Hf–H_i(0). Brackets mark a point that the curve leaves out, as one charge's electrons are changing their state there or before it, and a dash one that wasn't obtained.", "points": ["-0.50 | -3.51 | 2.651 | –", "-0.39 | -2.75 | 1.443 | –", "-0.28 | -1.94 | 0.634 | –", "-0.18 | -1.23 | 0.227 | (4.421)", "0.00 | 0.00 | 0.000 | (3.918)", "0.20 | 1.40 | 0.202 | 2.527", "0.40 | 2.80 | 0.664 | 1.346", "0.60 | 4.20 | 1.215 | 0.567", "0.80 | 5.60 | 1.698 | 0.136", "1.00 | 7.00 | 2.022 | 0.000", "1.20 | 8.41 | (2.252) | 0.130", "1.43 | 10.04 | (2.567) | 0.585", "1.68 | 11.77 | – | 1.403", "1.92 | 13.46 | – | 2.715"]}, "host_crystal": {"primitive_cell_Å": ["0.0000 5.0511 0.0000", "-0.0077 0.0000 5.0781", "5.2654 0.0000 -0.0080"], "supercell_matrix": [[-2, 1, -1], [1, -2, -1], [-1, -2, 1]], "nearest_image_Å": 12.5, "means_over_directions_in_r²SCAN": {"optical_permittivity": 4.88, "static_permittivity": 23.6, "mean_longitudinal_optical_phonon_meV": 83}, "masses_of_one_band_and_valley_in_HSE06": {"electron": {"density_of_states": 1.8, "harmonic_mean": 1.8}, "hole": {"density_of_states": 2.5, "harmonic_mean": 1.7}}}, "notes_on_the_results": {"notes_with_values_in_HSE06_unless_they_name_another_method": ["At the other charge's structure Sr_Hf–H_i(+1) has a lower electronic state than the one whose values are given: by 0.65 eV in HSE06 (net spin 0 μB), 0.82 eV in DD-r²SCAN (net spin 2 μB), 0.99 eV in HISS (net spin 2 μB) and 0.41 eV in r²SCAN (net spin 2 μB).", "Sr_Hf–H_i(0) is never the lowest charge (a negative U), by at least 0.21 eV: +1 and -1 are equal at 1.11 eV from the valence band's edge.", "In r²SCAN the relaxation energy of Sr_Hf–H_i(+1) is from a calculated point that the curves leave out, where the carrier has partly spread. The extended curve passes above it, at 1.42 eV, since the spreading lowers that point and the extension can overshoot."]}, "run_times": ["HSE06 relaxation and search for lower electronic states in our DFT code, 3 runs (145 atoms): 30 to 40 s each on one H100.", "HSE06 in our DFT code: both charges' relaxations, the points of both curves, and the searches for lower electronic states (145 atoms): 386 s on one H100.", "HSE06 relaxation of the perfect supercell, and band edges in the primitive cell, in our DFT code (144 atoms): 24 s on one H200.", "DD-r²SCAN in our DFT code: both charges' relaxations, the points of both curves, and the searches for lower electronic states (145 atoms): 306 s on one H100.", "DD-r²SCAN relaxation of the perfect supercell, and band edges in the primitive cell, in our DFT code (144 atoms): 24 s on one H200.", "HISS in our DFT code: both charges' relaxations, the points of both curves, and the searches for lower electronic states (145 atoms): 386 s on one H100.", "HISS relaxation of the perfect supercell, and band edges in the primitive cell, in our DFT code (144 atoms): 34 s on one H200.", "r²SCAN in our DFT code: both charges' relaxations, the points of both curves, and the searches for lower electronic states (145 atoms): 1,240 s on 32 vCPUs (AMD EPYC 9755).", "r²SCAN relaxation of the perfect supercell, and band edges in the primitive cell, in our DFT code (144 atoms): 17 s on 32 vCPUs (AMD EPYC)."]}